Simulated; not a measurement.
{"formula": "Rh2MnGe", "space_group": "Fm-3m", "property": "vacancy", "of": {"defect": "Rh vacancy", "charge": 0}, "method": {"name": "r²SCAN supercell, relaxed in a fixed cell", "program": "dft", "known_error": "In 25 pure metals the vacancy's energy was 0.3 eV from the measured one on average and up to 1.1 eV off; no alloy or metallic compound was checked, and of magnetic compounds only two oxides, whose O vacancies were 0.3 and 0.9 eV too high."}, "notes": ["It is in a ferromagnetic supercell of 64 atoms that repeats every 10.5 Å.", "In the compound the chemical potential of Rh is at most its element's, and wherever it is lower, the vacancy costs less by as much.", "The remaining notes are on the crystal's structure and ground state.", "r²SCAN can give a metal moments that are too large, or that the real one lacks, and can choose the wrong order."], "structure": {"cell": {"a": 6.036}, "sites": [["Rh", "8c", 0.25, 0.25, 0.25], ["Mn", "4a", 0, 0, 0], ["Ge", "4b", 0.5, 0.5, 0.5]], "relaxed_in": "r²SCAN", "starting_structure": "a calculated one from the Materials Project"}, "values": {"formation_energy_with_its_atom_put_in_its_element_eV": 0.78, "the_same_with_no_atom_moved_eV": 1.21, "element_as": "fcc Rh (space group Fm-3m)", "change_of_net_moment_muB": -2.7}, "ground_state": {"method": "r²SCAN", "program": "dft", "energy_above_hull_meV_per_atom": 0, "magnetic_order": "ferromagnetic"}, "notes_on_the_results": {"notes": ["Relaxing moves the nearest atoms: 4 Mn by 0.18 Å inwards; 4 Ge by 0.05 Å inwards; 6 Rh by 0.04 Å outwards.", "A learned potential (PET-OMat) gave DFT its first guess, and found no other low minimum by pushing the atoms around this vacancy."]}, "run_times": {"this_property": ["The learned potential PET-OMat, relaxations of a supercell with a vacancy (63 atoms, 1 defect position): 24 s on 16 vCPUs (AMD EPYC).", "r²SCAN relaxation in a fixed cell, 2 runs (3×3×3 k-mesh, spin-polarised, 4 steps): 53 s (63 atoms) and 66 s (64 atoms) on 16 vCPUs (AMD EPYC).", "r²SCAN single point, 2 runs (4 atoms, spin-polarised): 4 s (432 k-points) and 27 s (3,456 k-points) on 4 vCPUs (Intel Xeon).", "r²SCAN single point, 2 runs (63 atoms, spin-polarised): 41 s (3×3×3 k-mesh) and 3.2 min (6×6×6 k-mesh) on 16 vCPUs (AMD EPYC).", "Together these used 1.7 vCPU-hours.", "Its runs, timed or not, include those on the perfect crystal, but not any shared ones behind its element's energy."]}}